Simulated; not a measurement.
{"material": "A free film of monoclinic (P2₁/c) Hf0.5Zr0.5O2 with (110) faces, 4 layers of cations thick, at its crystal's own lattice, bare", "series": ["A free film of monoclinic (P2₁/c) Hf0.5Zr0.5O2 with (110) faces, at its crystal's own lattice, bare. What changes is the thickness.", "A free film of a compound in the phase monoclinic (P2₁/c) with (110) faces, 4 layers of cations thick, at its crystal's own lattice, bare. What changes is the compound.", "A free film of Hf0.5Zr0.5O2 with faces that come from the fluorite cube's {110}, 4 layers of cations thick, at its crystal's own lattice, bare. What changes is the phase and its face."], "method": "Plane-wave PAW DFT in VASP 6.6.1, with static nuclei and a 600 eV cutoff, on a neutral periodic film of Zr4Hf4O16 with 14 Å of vacuum and a dipole correction. It was cut from the crystal's r²SCAN+rVV10 structure (indexed on a cell of 5.109, 5.208 and 5.269 Å at 90.0°, 99.2° and 90.0°), with a face of 5.269 × 7.295 Å at 96.4°. Hf and Zr fill alternate planes, which cross the film. Energies are on a 2×1 k-mesh that is shifted off Γ. Levels are on a 2×2 one with Γ, which can miss a band's edge, and so are HSE06's energies, as differences from r²SCAN+rVV10's. One-shot HSE06 is HSE06's energy and levels on r²SCAN+rVV10's orbitals, without self-consistency. There is no vibrational energy, substrate or electrode. The learned potential PET-MAD, with an electrostatic term of ours, relaxed 474 arrangements of a face on 1 cut between the layers of cations, with the inside held, and then 10 whole films. It also relaxed 4 starts made from the forms that like films take at another thickness or strain, in a smaller cell or in a like compound, or from its own with Hf and Zr exchanged. With steps from PET-MAD, r²SCAN+rVV10 relaxed 1 structure. No larger cell was searched, and no other phase unless this film or a like one fell into it. Every atom was free, with no symmetry. The other functionals' values are single points on that structure and on its crystal's. By our own marks, a film keeps its phase if at most a twentieth of its middle layers' bonds break, as few are new, and as vectors they lie within 0.42 Å of the crystal's on average. A bond that moves by over 1.2 Å counts as broken.", "known_errors": ["r²SCAN+rVV10's bare surface energies, as means over Wulff shapes, against 17 measured on oxides, nearly all by calorimetry on powders: 28% off on average (our mark is 25%), and 7 are too large in size; the changes between them are 79% off (mark 50%), and 37 of 49 go the right way. This missed our marks. The measurements disagree too: monoclinic ZrO2 has 3.45 J/m² by its heat of solution (Radha et al., 2009), and 1.93 by that of adsorbing water (Drazin and Castro, 2015).", "r²SCAN+rVV10's shifts of the outer atoms, against 18 from diffraction on TiO2, Al2O3, MgO and ZnO: 64% off on average (our mark is 40%), and 12 are too large in size; 16 of 18 have the right sign. This missed our marks.", "The crystals' ionisation energies in HSE06, one-shot or self-consistent, against 9 from photoemission on oxides and GaN: 7% off on average (our mark is 10%), and 3 are too large in size; the changes between them are 71% off (mark 50%), and 24 of 27 go the right way. This missed our marks.", "A search with twice the effort, from another seed, found a lower form, by over 0.02 J/m², in 0 of 40 bare films that keep their phase. The largest gain was 0.00 J/m², or 0% of their mean surface energy.", "The records give the forms so found, but a film with no such start may have missed as much.", "In PBEsol, Quantum ESPRESSO's energies for each area differ from VASP's by 1.1% on average, in 82 of our bare films.", "On average over the 306 of our bare Hf0.5Zr0.5O2 films that had both, one-shot HSE06 differs from self-consistent HSE06 by 0.2% in the energy for each area, +0.05 eV (+0.6%) in the ionisation energy and +0.13 eV (+2.4%) in the gap."], "thickness_at_the_crystal's_density_nm": 0.72, "r²SCAN+rVV10_phase": "Of the 34 bonds that its middle has as cut, it has broken 0, and it has made 0 new. As vectors they lie 0.33 Å from the crystal's. The coordination there is 6.3. So it keeps its phase.", "energies": {"about": "The film's energy over that of its crystal, for the area of its two faces, so it's their mean.", "surface_energy_J_per_m2": {"r²SCAN+rVV10": 1.726, "r²SCAN": 1.506, "PBEsol": 1.384, "LDA": 1.579, "one-shot HSE06": 1.376, "HSE06": 1.372, "spread_as_percent_of_the_main_value": 21}, "the_compound's_usual_phase": "monoclinic (P2₁/c)", "the_film's_energy_over_that_phase's_crystal_meV_per_cation": {"r²SCAN+rVV10": 1029.0, "r²SCAN": 897.8, "PBEsol": 825.2, "LDA": 941.3, "one-shot HSE06": 820.2, "HSE06": 817.8}, "its_own_crystal's_part_of_that_meV_per_cation": {"r²SCAN+rVV10": 0.4, "r²SCAN": 0.3, "PBEsol": 0.1, "LDA": 0.3, "one-shot HSE06": 0.1, "HSE06": 0.1}}, "r²SCAN+rVV10_stress": {"about": "The film's stress beyond its crystal's, as the mean of its two faces. It's positive where a face would shrink, and x is along the cell's first axis.", "surface_stress_N_per_m": {"xx": -2.42, "yy": 2.24, "xy": -0.15}}, "levels_eV": {"the_top's_vacuum_over_the_bottom's": {"r²SCAN+rVV10": 0.02, "r²SCAN": 0.02, "PBEsol": 0.02, "LDA": 0.03, "HSE06": 0.03}, "about_the_edges": "Against the vacuum beside each face. The film's own edges are its last filled and first empty levels, wherever in the film they lie. The crystal's edges are those of the bulk, placed by the mean potential at the middle layers' cations, so they leave out surface states and confinement.", "the_film's_own_edges": {"r²SCAN+rVV10": {"top": {"ionisation_energy": 6.15, "electron_affinity": 1.9}, "bottom": {"ionisation_energy": 6.13, "electron_affinity": 1.88}, "gap": 4.25}, "one-shot HSE06": {"top": {"ionisation_energy": 6.9, "electron_affinity": 1.54}, "bottom": {"ionisation_energy": 6.88, "electron_affinity": 1.52}, "gap": 5.36}, "HSE06": {"top": {"ionisation_energy": 6.84, "electron_affinity": 1.63}, "bottom": {"ionisation_energy": 6.81, "electron_affinity": 1.6}, "gap": 5.21}}, "the_crystal's_edges": {"r²SCAN+rVV10": {"top": {"ionisation_energy": 6.21, "electron_affinity": 1.89}, "bottom": {"ionisation_energy": 6.19, "electron_affinity": 1.87}, "gap": 4.32}, "one-shot HSE06": {"top": {"ionisation_energy": 6.95, "electron_affinity": 1.44}, "bottom": {"ionisation_energy": 6.92, "electron_affinity": 1.42}, "gap": 5.5}, "HSE06": {"top": {"ionisation_energy": 6.88, "electron_affinity": 1.47}, "bottom": {"ionisation_energy": 6.85, "electron_affinity": 1.44}, "gap": 5.41}}}, "r²SCAN+rVV10_structure": {"about": "Coordinations are Hoppe's effective ones, with their weighted bond lengths. An anion's charge is Bader's, with its hydrogens'. A face's anions are those down to 1.2 Å under its outer layer of cations.", "space_group_within_0.05_A": "P1", "its_cut_leaves_two_like_faces": true, "the_crystal": {"coordination": 6.7, "bond_A": 2.134, "bader_charge_e": 2.66, "anions": ["4 O on 3 cations at 2.09 Å, -1.31 e", "4 O on 4 cations at 2.20 Å, -1.36 e"]}, "layers_of_cations_from_the_top": {"coordination": [5.3, 6.4, 6.3, 5.3], "bond_A": [2.072, 2.119, 2.117, 2.07], "bader_charge_e": [2.58, 2.63, 2.63, 2.58]}, "spacings_between_them_A": [1.189, 2.421, 1.182], "their_changes_from_the_crystal's_percent": [-21.4, 14.7, -21.8], "each_face's_anions_and_any_foreign_ones_inside": {"top": ["1 O on 2 cations at 1.98 Å, -1.24 e", "4 O on 3 cations at 2.11 Å, -1.31 e"], "bottom": ["1 O on 2 cations at 1.98 Å, -1.25 e", "4 O on 3 cations at 2.10 Å, -1.31 e"]}, "cell_A": [[5.269, 0.0, 0.0], [-0.817, 7.249, 0.0], [0.0, 0.0, 19.7]], "fractional_positions": {"O": "0.5274 0.5504 0.6445; 0.0524 0.5580 0.6429; 0.6420 0.9656 0.6394; 0.1663 0.0477 0.6302; 0.9373 0.2935 0.5627; 0.4500 0.3395 0.5422; 0.0473 0.7746 0.5411; 0.5466 0.7661 0.5334; 0.6503 0.0697 0.4664; 0.1509 0.0621 0.4595; 0.7543 0.5028 0.4573; 0.2655 0.5497 0.4350; 0.0413 0.7990 0.3702; 0.5642 0.8685 0.3614; 0.1423 0.2782 0.3570; 0.6714 0.2846 0.3555", "Hf": "0.2443 0.3303 0.6235; 0.7750 0.5392 0.5645; 0.3498 0.8325 0.4418; 0.8729 0.0485 0.3818", "Zr": "0.3264 0.7895 0.6197; 0.8500 0.0072 0.5580; 0.4224 0.3003 0.4349; 0.9529 0.5119 0.3748"}}, "run_times": ["a crystal's r²SCAN+rVV10 relaxation in VASP, with steps from PET-MAD, 6 runs (12 to 24 atoms): 246 to 776 s each on 16 vCPUs (AMD EPYC, Intel Xeon).", "a search of the faces with the learned potential PET-MAD, 2 runs (24 atoms): 117 to 248 s each on 16 vCPUs (Intel Xeon).", "a film's r²SCAN+rVV10 relaxation in VASP, with steps from PET-MAD (24 atoms): 413 s on 8 vCPUs (AMD EPYC).", "relaxations with the learned potential PET-MAD, 2 runs (24 atoms): 24 to 27 s each on 8 vCPUs (AMD EPYC).", "a film's single points in VASP, in r²SCAN+rVV10, r²SCAN, PBEsol and the LDA, with Bader's charges by critic2 (24 atoms): 285 s on 8 vCPUs (AMD EPYC).", "a film's one-shot HSE06 single point in VASP, after one in r²SCAN+rVV10 (24 atoms): 262 s on 16 vCPUs (AMD EPYC).", "a film's HSE06 single point in VASP, after one in r²SCAN+rVV10 (24 atoms): 1,437 s on 16 vCPUs (Intel Xeon).", "a crystal's single points in VASP, in r²SCAN+rVV10, r²SCAN, PBEsol and the LDA, with Bader's charges by critic2 (12 atoms): 167 s on 8 vCPUs (AMD EPYC).", "a crystal's one-shot HSE06 single point in VASP, after one in r²SCAN+rVV10, 3 runs (12 atoms): 180 to 282 s each on 8 vCPUs (AMD EPYC).", "a crystal's HSE06 single point in VASP, after one in r²SCAN+rVV10, 3 runs (12 atoms): 856 to 929 s each on 32 vCPUs (AMD EPYC).", "a crystal's single points in VASP, in r²SCAN+rVV10, r²SCAN, PBEsol and the LDA, with Bader's charges by critic2, 2 runs (12 atoms): 261 to 322 s each on 16 vCPUs (AMD EPYC)."]}